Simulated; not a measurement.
{"formula": "HgS", "space_group": "F-43m", "property": "point defect", "of": {"defect": "S on Hg's site"}, "method": {"name": "r²SCAN+rVV10 supercell at one k-point, searched from several starting structures in PBEsol, corrected for its size, and set against HSE06's band edges", "program": "VASP 6.6.1, with our DFT code for the band edges and the permittivity, and pydefect 0.10.1 for the correction", "known_error": "This sort of defect wasn't checked systematically, but donors' levels deeper than 0.1 eV were 0.4 eV from measured ones on average, and anion vacancies' 0.6 eV; formation energies were 0.5 eV off for Schottky and Frenkel pairs, nearly all in halides, and a like calculation of neutral oxygen vacancies was 0.8 eV off; those tests had no host whose gap r²SCAN closes."}, "notes": ["The remaining notes are on the crystal's structure and ground state.", "A real form can lie above another if it is made at high pressure or temperature. DFT can also misrank two forms, as r²SCAN puts rutile above anatase, and hcp Co above bcc."], "caution": "Some of these results are doubtful; see the notes after them.", "values": {"host_band_gap_eV": 0.39, "stable_charges": [2, 1, 0], "further_charges_may_be_stable": true, "transition_levels": [{"charges": "+2/+1", "above_valence_band_eV": 0.14, "below_conduction_band_eV": 0.26}, {"charges": "+1/0", "above_valence_band_eV": 0.29, "below_conduction_band_eV": 0.1}], "formation_energy_with_fermi_level_at_valence_band_top_eV": {"+2": 0.79, "+1": 0.93, "0": 1.22}, "formation_energy_with_fermi_level_in_mid_gap_eV": 1.12, "growth_for_these_energies": {"favours_the_defect": "most", "chemical_potentials_from_elements_at_0_K_eV": {"S": 0.0, "Hg": -0.4}, "in_equilibrium_with": ["elemental S"]}, "opposite_growth": {"chemical_potentials_from_elements_at_0_K_eV": {"S": -0.4, "Hg": 0.0}, "in_equilibrium_with": ["elemental Hg"], "adds_to_formation_energy_eV": 0.8}, "unpaired_electrons": {"+2": 0, "+1": 1, "0": 0}}, "structure": {"cell": {"a": 5.895}, "sites": [["Hg", "4a", 0, 0, 0], ["S", "4c", 0.25, 0.25, 0.25]], "relaxed_in": "r²SCAN+rVV10", "starting_structure": "a measured one from the Crystallography Open Database"}, "ground_state": {"method": "r²SCAN+rVV10", "program": "our DFT code", "energy_above_hull_meV_per_atom": 42, "magnetic_order": "none"}, "notes_on_the_results": {"notes": ["Charges from +4 to 0 were calculated, in a supercell of 54 atoms whose images lie 12.5 Å apart. There, at one mean-value k-point, away from Γ, VASP relaxed 16 defect structures with PBEsol, and then, with r²SCAN+rVV10, the best at each charge that the defect held. A relaxation stops, often at its first step in the second functional, once it is predicted to gain under 4 meV more in the first or 8 meV in the second, and that gain is counted. One that runs out of steps may have up to 50 meV left. The size correction (after Kumagai and Oba) uses a static permittivity of 18.9, from our DFT code's perturbation theory with r²SCAN. That functional gives this crystal next to no gap, so the permittivity is a rough one, from a coarse k-mesh that avoids the points of high symmetry, and with the response to a field in HSE06.", "Aligned by the mean electrostatic potential, HSE06's valence-band top lies 0.32 eV below r²SCAN+rVV10's, and its conduction-band bottom 0.07 eV above r²SCAN+rVV10's, whose gap is 0.00 eV with the supercell's settings. Since its bands meet or nearly do, r²SCAN+rVV10's edges needn't be the same states as HSE06's, so whatever rests on them is rough. Spin–orbit coupling is left out, and may narrow that gap by up to a few tenths of an eV. Unless it is said below, a deep level stays put while those edges move, so its depth changes by that edge's shift.", "At a charge of +2, it has 2 S at 1.95 to 2.05 Å, where Hg had 4 S at 2.55 Å (of which 2 S are now 2.81 Å away), and lies 0.4 Å off the site. At a charge of +1, with one unpaired electron and 42% of the atoms' spin on one S, it has 2 S at 1.98 to 2.09 Å, where Hg had 4 S at 2.55 Å (of which 2 S are now 2.90 to 3.07 Å away), and lies 1.0 Å off the site, and one S atom has moved 0.8 Å towards the defect's site. At a charge of 0, it has 2 S at 2.04 to 2.15 Å, where Hg had 4 S at 2.55 Å (of which 2 S are now 2.80 to 3.30 Å away), and lies 1.3 Å off the site, and one S atom has moved 1.1 Å towards the defect's site.", "No run was made at a negative charge, since the search stops where PBEsol shows no level of the defect's own for more electrons, so such a state isn't ruled out. That near the valence-band top, and at so high a charge, (+2/+1) may not lie in the gap at all, given the error of the correction for the cell's size. Not every starting structure settled in the search for a distortion that traps an electron at a charge of +2, so a lower state at a charge of +1 may have been missed.", "These further numbers aren't settled. At a charge of +1 the search for a trapped electron found one that is bound by 0.24 eV, but its level reached the gap's other edge, where this method can't follow it.", "The level (+2/+1) lies inside r²SCAN's own valence band, and would leave the gap if it moved with that edge to HSE06's. The level (+1/0) lies inside r²SCAN's own valence band, and would leave the gap if it moved with that edge to HSE06's. The charge +1 is stable by only 0.08 eV, which is within this method's error, so it may not be stable at all. Places off the site weren't searched at a charge of +4, and so small an ion may lie lower at one. Only the nearest neighbours are listed, so longer bonds may be left out.", "The remaining notes are on the crystal's structure and ground state.", "The crystal lies 42 meV per atom above another structure of this formula, a measured one (COD 9012082) in space group P3_221.", "The ground state's bands, in r²SCAN+rVV10, touch or overlap only slightly, and that functional can close a real gap."]}, "run_times": {"this_property": ["Our DFT code, r²SCAN single point, 2 runs (2 atoms): 3 s (6×6×6 k-mesh) and 6 s (16×16×16 k-mesh) on 4 vCPUs (AMD EPYC).", "Our DFT code, r²SCAN single point with band energies, 4 runs (2 atoms): from 3 s (1,024 k-points, bands at 2 k-points) to 8 s (1,024 k-points, bands at 413 k-points) on 4 vCPUs (AMD EPYC), summing to 21 s.", "Our DFT code, HSE06 single point (2 atoms, 7×7×7 k-mesh): 6 s on 16 vCPUs (AMD EPYC).", "Our DFT code, HSE06 single point with band energies, 2 runs (2 atoms, 7×7×7 k-mesh, bands at 2 k-points): 10 to 11 s each on 16 vCPUs (AMD EPYC).", "Our DFT code, r²SCAN DFPT permittivity and Born charges with their ground state, stopped by an error (2 atoms, 6×6×6 k-mesh): 4 s on 16 vCPUs (AMD EPYC).", "Our DFT code, HSE06 DFPT permittivity and Born charges with their ground state (2 atoms, 6×6×6 k-mesh): 3.8 min on 16 vCPUs (AMD EPYC).", "Our DFT code, r²SCAN DFPT Γ-point phonons with their ground state (2 atoms, 6×6×6 k-mesh): 19 s on 4 vCPUs (AMD EPYC).", "pydefect, finite-size charge corrections, 20 runs: 2 to 3 s each on 4 vCPUs (AMD EPYC), summing to 52 s.", "Its runs, timed or not, include those on the perfect crystal, and any on an element, but not those behind its hull of competing phases."]}}